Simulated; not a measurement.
{"formula": "Cd3O2S", "space_group": "Cc", "property": "point defect", "of": {"defect": "N on S's site"}, "method": {"name": "r²SCAN supercell at one k-point, searched from several starting structures in PBEsol, corrected for its size, and set against HSE06's band edges", "program": "VASP 6.6.1, with our DFT code for the band edges and the permittivity, and pydefect 0.10.1 for the correction", "known_error": "Twenty-four acceptors' levels were 0.26 eV from measured ones on average, and mostly too deep; formation energies were 0.5 eV off for Schottky and Frenkel pairs, nearly all in halides, and a like calculation of neutral oxygen vacancies was 0.8 eV off."}, "notes": ["Charges from +1 to −1 were calculated, in a supercell of 48 atoms whose images lie 9.9 Å apart. There, at one mean-value k-point, away from Γ, VASP relaxed nine defect structures with PBEsol, and then, with r²SCAN, the best at each charge that the defect held. A relaxation stops, often at its first step in the second functional, once it is predicted to gain under 4 meV more in the first or 8 meV in the second, and that gain is counted. One that runs out of steps may have up to 50 meV left. The size correction (after Kumagai and Oba) uses a static permittivity of 10.9 to 11.1 by axis, from our DFT code's perturbation theory with r²SCAN. That functional gives this crystal a direct gap of only 0.42 eV, so the permittivity is a rough one, from a coarse k-mesh that avoids the points of high symmetry.", "The remaining notes are on the crystal's structure and ground state.", "The gap of an oxide of Zn, Cd, In or tetravalent Sn in r²SCAN is often half the real one."], "caution": "Some of these results are doubtful; see the notes after them.", "values": {"host_band_gap_eV": 1.14, "stable_charges": [0], "further_charges_may_be_stable": true, "transition_levels": [], "formation_energy_with_fermi_level_at_valence_band_top_eV": {"+1": 3.21, "0": 3.08, "-1": 4.25}, "formation_energy_with_fermi_level_in_mid_gap_eV": 3.08, "growth_for_these_energies": {"favours_the_defect": "most", "chemical_potentials_from_elements_at_0_K_eV": {"N": -1.03, "S": -1.62}, "in_equilibrium_with": ["the phases into which the crystal would decompose, in its place", "elemental Cd", "N₂ gas at 1000 K and 1 bar", "solid CdS from the Materials Project"]}, "unpaired_electrons": {"0": 1}}, "structure": {"cell": {"a": 6.493, "b": 11.371, "c": 6.449, "beta": 108.76}, "sites": [["Cd", "4a", 0, 0.0804, 0], ["Cd", "4a", 0.0561, 0.2263, 0.5059], ["Cd", "4a", 0.0568, 0.3956, 0.0427], ["O", "4a", 0.4116, 0.2587, 0.6427], ["O", "4a", 0.4101, 0.4185, 0.1387], ["S", "4a", 0.4112, 0.0903, 0.1324]], "relaxed_in": "r²SCAN", "starting_structure": "a calculated one from the Alexandria database"}, "ground_state": {"method": "r²SCAN", "program": "our DFT code", "energy_above_hull_meV_per_atom": 88, "magnetic_order": "none"}, "notes_on_the_results": {"notes": ["Aligned by the mean electrostatic potential, HSE06's valence-band top lies 0.50 eV below r²SCAN's, and its conduction-band bottom 0.24 eV above r²SCAN's, whose gap is 0.41 eV with the supercell's settings. Unless it is said below, a deep level stays put while those edges move, so its depth changes by that edge's shift.", "The defect is neutral at every Fermi level, with no level in the gap. No positive state was found to be stable in the gap (though the crossing (+1/0) lies only 0.13 eV inside the valence band). No negative state was found to be stable in the gap (though the crossing (0/−1) lies only 0.02 eV inside the conduction band).", "At a charge of 0, with one unpaired electron and 68% of the atoms' spin on one N, it has 4 Cd at 2.23 to 2.28 Å, where S had 4 Cd at 2.51 to 2.55 Å.", "These energies put the crystal 88 meV per atom above its competing phases of other formulas, so it is taken as level with them, which narrows the chemical potentials' range or fixes them.", "At a charge of +1 at least one starting structure didn't settle, or rearranged the whole cell, and is left out.", "N₂ and O₂ are taken as no richer than at 1000 K and 1 bar, and all else is at 0 K. No growth is in equilibrium with so unstable a crystal. Its own atoms' chemical potentials are on average 0.09 eV higher than those that are used, and one element's may be many times that, which would shift the formation energies, but not the levels.", "At a charge of +1, where it isn't stable, the last carriers may be the band's own, which only so small a cell holds near the defect. By a count of its electrons this N is a single acceptor, with a closed shell at a charge of −1. That misses being stable by no more than this method can err, so it may well be stable. In our runs such a defect very seldom keeps an odd electron at every Fermi level, so another stable charge and its level may well have been missed. Only the nearest neighbours are listed, so longer bonds may be left out."]}, "run_times": {"this_property": ["Our DFT code, r²SCAN single point (12 atoms, 36 k-points): 7 s on 4 vCPUs (AMD EPYC 9R45).", "Our DFT code, HSE06 single point (12 atoms, 80 k-points): 84 s on 16 vCPUs (Intel Xeon).", "Our DFT code, r²SCAN single point with band energies (12 atoms, 100 k-points, bands at 4 k-points): 21 s on 4 vCPUs (Intel Xeon 6975P-C).", "Our DFT code, r²SCAN DFPT permittivity and Born charges with their ground state (12 atoms, 36 k-points): 15 min on 4 vCPUs (Intel Xeon Platinum 8488C).", "Our DFT code, r²SCAN DFPT Γ-point phonons with their ground state (12 atoms, 36 k-points): 75 min on 4 vCPUs (Intel Xeon 6975P-C).", "pydefect, finite-size charge corrections, 9 runs: 2 to 3 s each on 4 vCPUs (Intel Xeon), summing to 22 s.", "Its runs, timed or not, include those on the perfect crystal, and any on an element, but not those behind its hull of competing phases."]}}